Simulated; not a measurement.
{"formula": "Sr3IrZn2", "space_group": "Pnma", "property": "relaxed structure and formation energy", "method": {"name": "r²SCAN", "program": "our DFT code", "known_error": "On alloys and other crystals with few anions or none in our tests, it missed measured formation enthalpies by 0.05 eV per atom and volumes by 1.5% on average. Its competing phases and elements may have used any of our builds. Put on one zero, their energies agreed within 0.13 meV per atom in nine of ten, but about one magnetic run in fifty ended in another state."}, "notes": ["A learned potential took the relaxation's first steps, and DFT finished it. No distortion of lower symmetry was looked for, except any that an order of spins or orbitals brings, so the crystal may be unstable against one.", "The values with spin–orbit coupling rest on a further run, with no atom moved. All the others leave it out. In our tests on six compounds, our DFT code and VASP differed by 0.01 eV per atom on average in the coupling's effect on the formation energy.", "The hull is built from a list of measured and predicted phases of these elements, in the same method. Most of those were relaxed by a learned potential and then loosely by DFT, which in a few left the potential's cell as it was.", "In our tests the cohesive energies of 22 transition metals missed by 0.4 eV per atom on average, and a compound carries its elements' errors in proportion.", "The states at the Fermi level are averaged over about 0.1 eV.", "A label such as Sr1 counts that element's sites, in the structure's order.", "The formation energy is relative to fcc Sr (ferromagnetic in r²SCAN, unlike the real metal; the moments lower that metal by about 8 meV per Sr atom), fcc Ir and hcp Zn.", "Our list of phases has no other structure of this formula, so none was compared."], "structure": {"cell": {"a": 12.685, "b": 4.38, "c": 12.986}, "sites": [["Sr", "4c", 0.0618, 0.25, 0.1276], ["Sr", "4c", 0.2164, 0.25, 0.7933], ["Sr", "4c", 0.3893, 0.25, 0.0488], ["Ir", "4c", 0.1265, 0.25, 0.3673], ["Zn", "4c", 0.289, 0.25, 0.4792], ["Zn", "4c", 0.4619, 0.25, 0.8164]], "relaxed_in": "r²SCAN", "before_relaxation": {"source": "a calculated one from the Alexandria database", "space_group": "Pnma", "cell": {"a": 12.739, "b": 4.408, "c": 13.044}, "sites": [["Sr", "4c", 0.0607, 0.25, 0.1275], ["Sr", "4c", 0.2179, 0.25, 0.7925], ["Sr", "4c", 0.3886, 0.25, 0.0486], ["Ir", "4c", 0.126, 0.25, 0.3674], ["Zn", "4c", 0.2918, 0.25, 0.4797], ["Zn", "4c", 0.465, 0.25, 0.8154]]}}, "values": {"formation_energy_eV_per_atom": -0.308, "energy_above_hull_meV_per_atom": 0, "cohesive_energy_eV_per_atom": 2.88, "band_gap_eV": 0.0, "states_at_fermi_level_per_eV_per_atom": 0.6, "unenhanced_sommerfeld_coefficient_mJ_per_K2_per_mol_of_atoms": 1.42, "density_g_per_cm3": 5.39, "volume_Å3_per_atom": 30.06, "magnetic_order": "none", "formation_energy_with_spin_orbit_eV_per_atom": -0.298, "band_gap_with_spin_orbit_eV": 0.0, "states_at_fermi_level_with_spin_orbit_per_eV_per_atom": 0.62, "dimensions_of_bonding": 3, "is_polar": false, "nearest_neighbours_Å": {"Ir–Zn": 2.52, "Sr–Ir": 3.11, "Sr–Zn": 3.13}, "neighbours": {"Sr1": "1 Ir at 3.22 Å and 5 Zn (2 at 3.30, 2 at 3.48 and 1 at 3.73 Å)", "Sr2": "2 Ir at 3.11 Å, 4 Zn (1 at 3.13, 2 at 3.26 and 1 at 3.53 Å) and 7 Sr at 3.98 to 4.28 Å [1 more Zn at 4.18 Å]", "Sr3": "5 Zn (1 at 3.16, 2 at 3.28 and 2 at 3.38 Å), 3 Ir (1 at 3.20 and 2 at 3.22 Å) and 5 Sr (2 at 3.78, 1 at 3.98 and 2 at 4.08 Å)", "Ir": "3 Zn (1 at 2.52 and 2 at 2.55 Å) and 6 Sr (2 at 3.11, 1 at 3.20 and 3 at 3.22 Å)", "Zn1": "1 Ir at 2.52 Å and 7 Sr at 3.26 to 3.73 Å", "Zn2": "2 Ir at 2.55 Å (119° apart) and 7 Sr at 3.13 to 3.53 Å"}, "lowest_mixture_of_other_formulas": [{"formula": "Sr2IrZn", "space_group": "R3m", "share_of_atoms": 0.667, "formation_energy_eV_per_atom": -0.349, "structure_is_from": "OQMD"}, {"formula": "SrZn", "space_group": "Pnma", "share_of_atoms": 0.333, "formation_energy_eV_per_atom": -0.201, "structure_is_from": "the Materials Project"}], "energy_above_that_mixture_meV_per_atom": -8}, "notes_on_the_results": {"notes": ["The relaxed crystal is itself among the listed phases, one from Alexandria.", "No lower state came from starting with parallel spins."]}, "run_times": {"relaxation_and_ground_state": ["The learned potential PET-MAD, first guess at the structure, which DFT may not use (24 atoms): 11 s on 4 vCPUs (AMD EPYC).", "Our DFT code, r²SCAN single point, 2 runs (24 atoms): 25 s (48 k-points, light settings) and 99 s (12 k-points, spin-polarised) on 4 vCPUs.", "Our DFT code, r²SCAN single point, 3 runs (24 atoms): from 16 s (126 k-points) to 50 s (48 k-points, spin-polarised, light settings) on 16 vCPUs (AMD EPYC), summing to 99 s.", "Our DFT code, r²SCAN relaxation (24 atoms, 81 k-points, 5 steps): 26 s on 16 vCPUs (AMD EPYC).", "Our DFT code, r²SCAN single point with band energies (24 atoms, 81 k-points, bands at 81 k-points): 73 s on 16 vCPUs (Intel Xeon).", "Our DFT code, r²SCAN single point with density of states (24 atoms, 32 k-points, 256-point k-mesh for the density of states): 29 s on 16 vCPUs (AMD EPYC).", "Our DFT code, r²SCAN+SOC single point with density of states (24 atoms, 32 k-points, 256-point k-mesh for the density of states): 1.7 min on 16 vCPUs (AMD EPYC).", "Together these used 97 vCPU-minutes."]}}